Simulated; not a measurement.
{"formula": "Zn2GeF8", "space_group": "C2/m", "property": "large polarons", "method": {"name": "r²SCAN, by Fröhlich's model and Feynman's solution of it, from the band masses, the Born charges and the vibrations at Γ", "program": "dft", "known_error": "In our tests on six simple semiconductors and halides, the electrons' coupling lay within 20% of the value that follows from measurements in five (listed by Devreese, arXiv:cond-mat/0004497) and was half of it in CuCl (whose measured phonon we took from memory), and holes, edges of d or f bands and compounds of Pb, Bi or Po weren't tested."}, "notes": ["Masses are in electron masses, at the polar phonons' energy from each band edge, and α is the Fröhlich coupling. The model leaves out short-range forces, which can trap a carrier whatever its α.", "Here k is in the reciprocal vectors of the cell that is given.", "The remaining notes are on the crystal's structure and ground state.", "The gap of a halide in r²SCAN is typically 25 to 35% too narrow, by our tests."], "caution": "Some of these results are doubtful; see the notes after them.", "structure": {"cell": {"a": 8.918, "b": 6.625, "c": 4.235, "beta": 90.51}, "sites": [["Zn", "4i", 0.3775, 0, 0.7498], ["Ge", "2a", 0, 0, 0], ["F", "4i", 0.1582, 0, 0.737], ["F", "4i", 0.3986, 0, 0.2568], ["F", "8j", 0.0961, 0.1926, 0.223]], "relaxed_in": "r²SCAN", "starting_structure": "a calculated one from the Alexandria database"}, "values": {"electron_frohlich_coupling": 3.99, "electron_polaron_binding_meV": 186, "electron_polaron_mass_m_e": 1.2, "hole_frohlich_coupling": null, "hole_polaron_binding_meV": null, "hole_polaron_mass_m_e": null, "mean_longitudinal_polar_phonon_meV": 44}, "ground_state": {"method": "r²SCAN", "program": "dft", "energy_above_hull_meV_per_atom": 64, "magnetic_order": "none"}, "notes_on_the_results": {"notes": ["ε∞ is 2.34 and ε₀ is 9.38, and 1/ε∞ − 1/ε₀, as a mean over directions, is 0.311. The longitudinal polar modes that screen most lie between 13 and 84 meV. One mean stands for them only roughly.", "Electrons, at Γ: the conductivity mass is 0.48, and α uses ⟨√m⟩² = 0.48. Summed over the polar modes, α is 3.99, and with a mean phonon of 44 meV the length √(ħ/2mω) is 13.4 Å. The polaron is bound by 186 meV, and its mass is 1.2.", "Holes, at a point near k = (0.67, 0.06, −0.43): the conductivity mass is 3.5, and α uses ⟨√m⟩² = 7.2. Summed over the polar modes, α is 14.14, and with a mean phonon of 47 meV the length √(ħ/2mω) is 3.4 Å. The polaron is bound by 1120 meV, and its mass is 49000. With the band's anisotropy, the coupling is taken to add to the polaron's mass as α = 29.26 would in a round band. By direction and band, the masses run from about 1.1 to 67 or more, so one mass stands for them only roughly. The polaron's binding and mass are unsure, since so strongly coupled a carrier may well trap itself and hop, which a large polaron's model doesn't describe. None of these numbers for the holes counts as a value, since in r²SCAN another valley at a point near k = (0.42, 0.19, 0.43), or a flat stretch of the band, lies within 0.05 eV of their edge, and the model leaves that out."]}, "run_times": {"this_property": ["r²SCAN DFPT Γ-point phonons, permittivity and Born charges with their ground state (11 atoms, 80 k-points, further k-points of its own for the field's response): 34 s on 16 vCPUs (Intel Xeon).", "r²SCAN single point with band energies, 3 runs (11 atoms, 80 k-points): from 12 s (bands at 1 k-point) to 24 s (bands at 17 k-points) on 4 vCPUs (Intel Xeon), summing to 60 s.", "r²SCAN single point with band energies (11 atoms, 80 k-points, bands at 393 k-points): 12 s on 16 vCPUs (Intel Xeon).", "Together these used 16 vCPU-minutes."]}}